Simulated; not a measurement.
{"formula": "AuCrS2", "space_group": "R-3m", "property": "surface energy and band edges", "of": {"face": "(1 0 -1 1)", "termination": "half a plane of Cr, with S at 1.19 Å beneath it as cut"}, "method": {"name": "r²SCAN on a slab, with HSE06 for the band edges that are marked so", "program": "dft", "known_error": "Magnets with a gap are untested, and on ten faces of other crystals ionisation energies were on average 0.8 eV too low in r²SCAN and 0.4 eV off in HSE06, and up to 1.7 and 1.1 too low."}, "notes": ["The slab was started in the crystal's magnetic order, and no other was tried at the face.", "The band edges are the crystal's own, and leave out the face's states in the gap.", "The moments are sizes, for each element's outermost atoms, however deep those lie. Each is within a sphere whose radius is about 0.4 of its atom's shortest bond, so a change in that bond at the face changes the value by that alone.", "The cut leaves half of one plane on each side, and a face that ends in a whole plane can have very different values.", "The cut breaks 11.8 Cr–S (2.40 Å) bonds per nm², for the two new faces together.", "The slab's atoms weren't shaken in DFT, so any distortion that orders the orbitals at the face may have been missed. In our tests with a U on six faces whose ions have a choice of orbitals, shaking lowered two surface energies, by 12 and 23%.", "The slab is bare and stoichiometric. A learned potential (PET-OMat) chose its cut and starting positions, from which r²SCAN relaxed it, with its middle held. A reconstruction may have been missed.", "The remaining notes are on the crystal's structure and ground state.", "With spin–orbit coupling a gap in r²SCAN is usually too narrow, so it needn't be nearer the real one than the gap without.", "r²SCAN can choose the wrong magnetic order, or give one to a crystal that really has none."], "caution": "Some of these results are doubtful; see the notes after them.", "values": {"surface_energy_J_per_m2": 1.02, "ionisation_energy_eV": 4.57, "electron_affinity_eV": 3.39, "ionisation_energy_hse06_eV": 4.69, "electron_affinity_hse06_eV": 2.83, "gap_at_face_eV": 0.47, "empty_surface_states_below_conduction_bottom_eV": 0.71, "tensile_surface_stress_averaged_over_directions_N_per_m": -0.1, "outer_atoms_move_out_from_slab_middle_A": {"Cr": -0.46}, "moment_within_spheres_of_topmost_atoms_μB": {"Cr": 2.75}, "their_moment_within_spheres_in_the_crystal_μB": {"Cr": 2.74}}, "structure": {"cell": {"a": 3.539, "c": 21.336}, "sites": [["Au", "3a", 0, 0, 0], ["Cr", "3b", 0, 0, 0.5], ["S", "6c", 0, 0, 0.1077]], "relaxed_in": "r²SCAN", "starting_structure": "a measured one from the Crystallography Open Database", "slab": {"atoms": 96, "thickness_A": 18.2, "surface_cell": {"a": 7.08, "b": 14.37, "gamma": 90.0}}}, "ground_state": {"method": "r²SCAN", "program": "dft", "energy_above_hull_meV_per_atom": 0, "magnetic_order": "antiferromagnetic"}, "notes_on_the_results": {"notes": ["The values leave out spin–orbit coupling, which takes the crystal's gap from 1.18 to 1.05 eV, and can move both band edges.", "Another cut of this face, which the learned potential puts about as low or lower, wasn't calculated to the end or failed a check.", "The remaining notes are on the crystal's structure and ground state.", "Without a U, the gap in r²SCAN of a compound with moments on an open d shell can be several times too narrow."]}, "run_times": {"this_property": ["The learned potential PET-OMat, first guess at the structure, which DFT may not use (8 atoms): 8 s on 4 vCPUs (Intel Xeon).", "The learned potential PET-OMat, screening and relaxations of candidate slabs, 3 runs (at most 96 atoms): from 83 s (1 face) to 4.2 min (12 faces) on 16 vCPUs (AMD EPYC), summing to 7.0 min.", "r²SCAN relaxation in a fixed cell, 9 runs (spin-polarised, cell with vacuum): from 36 s (32 atoms, 10 k-points, 4 steps) to 5.8 min (128 atoms, 8 k-points, 4 steps) on 16 vCPUs (AMD EPYC), summing to 18 min.", "r²SCAN single point, 17 runs (spin-polarised): from 19 s (16 atoms, 96 k-points) to 5.4 min (64 atoms, 64 k-points, cell with vacuum) on 16 vCPUs (AMD EPYC), summing to 27 min.", "r²SCAN single point, 3 runs (spin-polarised): from 17 s (8 atoms, 108 k-points) to 49 s (32 atoms, 4 k-points, cell with vacuum) on 4 vCPUs (AMD EPYC), summing to 87 s.", "r²SCAN single point with band energies, 3 runs (spin-polarised, cell with vacuum): from 1.9 min (48 atoms, 12 k-points, bands at 23 k-points) to 11 min (128 atoms, 8 k-points, bands at 17 k-points) on 16 vCPUs (AMD EPYC), summing to 20 min.", "r²SCAN single point with band energies (8 atoms, 49 k-points, bands at 1 k-point, spin-polarised): 8 s on 4 vCPUs (AMD EPYC).", "HSE06 single point with band energies (8 atoms, 49 k-points, bands at 3 k-points, spin-polarised): 30 s on 16 vCPUs (AMD EPYC).", "HSE06 single point, 4 runs (spin-polarised, cell with vacuum): from 1.7 min (32 atoms, 4 k-points) to 17 min (64 atoms, 6 k-points) on 16 vCPUs (AMD EPYC), summing to 36 min.", "Together these used 29 vCPU-hours.", "These runs were for 5 cuts of its faces together."]}}